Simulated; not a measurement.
{"material": "amorphous SiO₂/largely crystalline HfO₂ with an oxide layer of Tc, at 10.9×10¹⁴ cations/cm²", "family": "thinner and thicker dipole layers between amorphous silica and largely crystalline hafnia", "design": {"dopant": "Tc", "codopant": null, "share": 50, "cations": 12}, "added_cations_1e14_per_cm2": {"Tc": 10.88}, "method": "Learned potentials made this structure. NEP89 quenched the two films, and PET-MAD relaxed them, and then, with every mass set to 25 u, melted the middle of the stack at 5000 K, held it at 3200 K for 4.5 ps, cooled it to 1400 K in 9 ps and then to 100 K, and relaxed it. r²SCAN at 500 eV (PAW, Γ point, dipole correction) then relaxed it for up to 12 steps, towards 0.12 eV/Å. Atoms tagged 0 stayed where the potentials put them, and those tagged 2 moved as one body. The undoped stacks' and crystalline oxides' values were calculated beforehand in the DFT code, with the same PAW files. A threshold shift is the vacuum step of a blank, which is the same stack with a layer of HfO₂, less this stack's. In trials with Tc alone, at eight cations a cell, no chain of bonds joined the silica to the hafnia in 8 of 11 cells. The shift of such a cell is that of two separate faces with the oxide between them, and not of a bonded gate stack. The blank's layer has as many cations as this one. What HSE06 adds to the blank is taken from a blank with eight. No cell was tested for whether bonds still join the silica to the hafnia.", "check_against_measurements": "At this dose the method failed its check. With La, Al and Y, mean shifts from the blank were 0.37 V off, where predicting no shift gives 0.29, though the three came out in the measured order. From the stack with no layer, which wasn't the check's zero, they were 0.20 V off. The measured values were interpolated or scaled from other doses, and the other elements and quantities are unchecked at this one. No measured shift was compared for Tc.", "limits": "There is no silicon channel, gate metal or fixed charge, and the layer was put at the interface by hand. The potentials have no explicit long-range electrostatics. PET-MAD's energies favour large dipoles more than r²SCAN's do, so it probably exaggerates differences between layers. The slab's free faces can set its gap. The melt's height is fixed by an assumed volume for each oxide, which the added thickness mostly repeats.", "note": "This is one small glass. Its step scatters from glass to glass by 0.6 to 1.2 V, depending on the layer, so only the mean of many is a prediction. A state's shares are as the DFT code divides it among the atoms, and another division would give other shares.", "zero_of_the_shifts": "The blank only adds HfO₂ to HfO₂, which should shift nothing, yet its vacuum step lies 0.41 ± 0.05 V from that of the stack with no layer, for an unknown cause. So the zero of these shifts is unsure by about that much, and those from the blank were mostly more negative than the measured ones.", "r2SCAN": {"vacuum_step_hafnia_less_silica_eV": -0.793, "slab_gap_eV": 0.603, "highest_filled_state_shares": {"O": 0.92, "Si": 0.0, "Hf": 0.06, "Tc": 0.02}, "lowest_empty_state_shares": {"O": 0.48, "Si": 0.02, "Hf": 0.0, "Tc": 0.5}, "threshold_shift_V": -0.219, "largest_force_left_eV_per_angstrom": 0.771, "dopants": {"Tc": {"effective_coordination_number": 4.02, "oxygen_bond_angstrom": 1.73, "share_of_its_oxygens_on_Si": 0.12, "share_of_its_oxygens_on_Hf": 0.32}}, "Si_O_Si_bridges": 45, "oxygens_on_one_Si": 6, "O_O_bonds": 0}, "structure_from_the_learned_potentials": {"cell_angstrom": [10.5, 10.5, 35.0], "elements": "O O Si O O O O O O Si Si O Si Si Si O O O Si O O O Si O O O Si Si O O Si O O O Si O Si O O Si O O O O O Si O Si O Si Si O O Si Si Si O O O O O Si O O O O Si Si O O O O Hf O O Hf Hf O O Hf O O O Hf O O O O O O O O O Hf O O O Hf Hf O O Hf O Hf O O Hf O Hf O Hf O O O Hf O Hf Hf O O O O O Hf Hf O Hf Hf Hf Hf O O O O O O Hf O O O O Hf O O O O O O O O O O O O Tc O O O O O O Tc O Tc O O O O O O Tc Tc O Tc O O O O Tc O Tc O O O O O Tc O O Tc O Tc O O O O Tc O", "tags": "011110111000001011111011111000010110111000100010011000110110111011010101211221211111222112112222112221111222212121111222221121121111112211222222111111111111111111111111111111111111111111111111111111", "positions_angstrom": [[4.499, 5.243, 7.92], [1.905, 2.084, 9.417], [5.721, 4.256, 11.811], [8.78, 5.465, 13.88], [2.076, 6.067, 12.411], [5.368, 9.921, 7.75], [7.562, 6.356, 18.477], [8.186, 1.797, 10.403], [8.962, 9.348, 11.233], [0.792, 3.009, 8.57], [7.914, 2.068, 6.296], [8.447, 5.785, 8.429], [2.76, 0.124, 5.556], [0.438, 2.083, 5.786], [8.523, 7.07, 9.377], [2.792, 8.955, 5.142], [9.956, 6.071, 11.777], [9.93, 7.843, 9.393], [0.691, 6.878, 12.428], [7.246, 8.076, 9.187], [0.671, 10.197, 9.824], [0.823, 3.657, 5.401], [6.454, 7.567, 10.554], [5.863, 1.054, 9.752], [0.323, 7.193, 14.0], [8.725, 3.901, 11.71], [1.467, 1.974, 12.329], [3.788, 9.513, 7.943], [1.086, 4.467, 7.852], [6.609, 2.054, 5.291], [2.963, 7.455, 5.973], [5.055, 6.926, 10.043], [4.731, 3.863, 5.666], [6.04, 2.681, 11.918], [4.549, 5.449, 9.519], [4.02, 1.155, 5.137], [2.835, 4.806, 11.769], [0.873, 8.268, 11.6], [6.433, 8.488, 11.822], [8.201, 5.135, 6.972], [9.337, 1.757, 5.543], [6.716, 5.608, 6.403], [10.431, 1.885, 11.802], [8.079, 3.522, 7.0], [2.84, 0.066, 7.175], [6.01, 0.874, 8.165], [5.638, 4.445, 10.173], [5.057, 2.26, 5.823], [9.622, 5.495, 6.202], [9.398, 2.73, 10.896], [6.722, 1.548, 11.019], [3.342, 8.028, 7.45], [1.396, 0.926, 5.096], [5.08, 5.308, 6.391], [2.092, 0.526, 9.977], [8.438, 5.4, 12.234], [7.493, 1.018, 7.487], [2.337, 0.833, 11.568], [4.277, 4.591, 12.46], [1.676, 6.366, 5.99], [3.096, 5.117, 10.176], [9.29, 6.885, 14.409], [10.066, 3.292, 9.541], [4.261, 6.503, 5.592], [3.279, 10.007, 9.452], [6.776, 5.226, 12.507], [0.707, 5.04, 6.339], [10.383, 8.969, 10.523], [0.707, 1.94, 7.368], [1.954, 3.482, 12.019], [5.08, 1.998, 7.436], [8.401, 7.9, 13.482], [9.051, 4.618, 28.366], [5.619, 10.052, 26.262], [5.643, 2.015, 26.09], [3.8, 2.031, 29.471], [7.3, 2.032, 29.473], [5.568, 4.916, 26.275], [5.549, 5.98, 29.846], [10.437, 4.825, 22.075], [10.118, 5.622, 23.958], [0.31, 3.312, 23.592], [1.548, 8.153, 16.391], [3.953, 0.804, 25.753], [0.296, 8.754, 28.09], [9.052, 3.175, 29.895], [3.799, 8.753, 28.087], [2.204, 6.845, 18.997], [5.021, 1.543, 18.514], [3.804, 6.032, 27.887], [4.201, 10.263, 24.144], [3.66, 2.591, 24.89], [7.294, 8.752, 28.088], [9.044, 9.866, 28.373], [7.298, 6.033, 27.887], [9.045, 0.732, 29.845], [5.503, 7.464, 25.852], [0.36, 6.612, 25.672], [5.547, 9.87, 28.376], [7.304, 3.503, 28.079], [2.049, 3.173, 29.889], [2.175, 3.763, 24.326], [7.379, 7.686, 24.149], [6.736, 4.546, 21.899], [7.385, 2.555, 24.438], [0.3, 6.034, 27.886], [5.552, 4.62, 28.364], [5.548, 0.735, 29.852], [0.296, 7.277, 29.476], [1.927, 4.9, 26.018], [3.798, 7.278, 29.476], [4.029, 7.528, 23.774], [9.044, 8.421, 29.9], [10.484, 6.321, 20.724], [9.023, 8.847, 24.545], [3.881, 5.086, 24.225], [5.689, 8.996, 24.443], [0.298, 2.03, 29.469], [2.047, 5.978, 29.842], [3.802, 3.502, 28.077], [2.048, 0.731, 29.843], [0.296, 0.783, 27.886], [7.107, 5.025, 24.14], [7.418, 1.064, 25.797], [7.294, 7.277, 29.477], [5.458, 3.435, 22.751], [3.77, 6.38, 25.839], [2.047, 9.865, 28.371], [8.993, 3.785, 24.5], [7.277, 6.311, 25.728], [8.992, 7.456, 26.073], [8.633, 4.008, 22.285], [1.948, 10.402, 26.231], [9.35, 2.091, 25.842], [3.806, 0.783, 27.888], [2.047, 8.42, 29.898], [5.542, 3.554, 24.722], [1.338, 2.312, 25.744], [7.295, 0.783, 27.889], [0.3, 3.503, 28.075], [5.545, 8.424, 29.905], [2.052, 4.617, 28.364], [9.048, 5.98, 29.844], [5.55, 3.177, 29.89], [5.838, 1.546, 15.72], [7.352, 10.237, 24.322], [7.55, 8.675, 19.893], [2.918, 9.85, 18.032], [6.376, 3.453, 20.245], [2.054, 3.333, 15.928], [3.55, 9.734, 15.376], [7.722, 2.001, 18.097], [8.141, 4.341, 16.7], [2.073, 1.112, 20.045], [7.896, 9.537, 12.828], [0.123, 0.286, 24.24], [10.063, 3.128, 14.851], [8.508, 0.782, 15.825], [10.421, 5.83, 17.894], [9.127, 3.924, 19.465], [9.19, 10.137, 26.24], [0.815, 2.289, 15.565], [4.803, 5.865, 21.635], [6.896, 0.247, 15.855], [0.284, 8.103, 24.349], [1.046, 0.47, 16.13], [9.15, 10.393, 13.531], [5.996, 8.899, 22.165], [1.504, 1.659, 13.922], [10.46, 8.444, 18.818], [9.256, 2.433, 18.661], [0.362, 0.887, 25.795], [6.907, 0.664, 20.332], [2.29, 9.661, 16.489], [7.827, 6.491, 10.808], [2.179, 7.442, 26.004], [2.54, 2.384, 22.61], [7.437, 6.518, 21.5], [7.713, 5.96, 16.849], [0.852, 3.448, 20.836], [0.528, 6.881, 19.077], [8.913, 4.85, 26.203], [9.709, 1.276, 19.786], [6.228, 6.179, 16.113], [10.495, 2.448, 17.342], [8.873, 8.917, 22.277], [3.453, 6.441, 22.511], [6.934, 0.418, 12.142], [3.47, 3.562, 20.101], [2.373, 2.531, 20.885], [2.686, 7.541, 21.528], [5.681, 1.775, 20.035], [6.78, 9.679, 14.381], [4.468, 1.369, 21.165], [8.93, 7.096, 15.973], [2.038, 5.263, 22.647], [7.47, 8.27, 21.498], [6.574, 9.834, 17.234]]}, "structure_after_r2SCAN": {"cell_angstrom": [10.5, 10.5, 35.0], "elements": "O O Si O O O O O O Si Si O Si Si Si O O O Si O O O Si O O O Si Si O O Si O O O Si O Si O O Si O O O O O Si O Si O Si Si O O Si Si Si O O O O O Si O O O O Si Si O O O O Hf O O Hf Hf O O Hf O O O Hf O O O O O O O O O Hf O O O Hf Hf O O Hf O Hf O O Hf O Hf O Hf O O O Hf O Hf Hf O O O O O Hf Hf O Hf Hf Hf Hf O O O O O O Hf O O O O Hf O O O O O O O O O O O O Tc O O O O O O Tc O Tc O O O O O O Tc Tc O Tc O O O O Tc O Tc O O O O O Tc O O Tc O Tc O O O O Tc O", "tags": "011110111000001011111011111000010110111000100010011000110110111011010101211221211111222112112222112221111222212121111222221121121111112211222222111111111111111111111111111111111111111111111111111111", "positions_angstrom": [[4.499, 5.243, 7.92], [1.905, 2.066, 9.414], [5.792, 4.146, 11.819], [8.746, 5.596, 13.922], [2.196, 6.052, 12.427], [5.368, 9.921, 7.75], [7.812, 6.359, 18.723], [8.256, 1.68, 10.563], [9.02, 9.277, 11.409], [0.792, 3.009, 8.57], [7.914, 2.068, 6.296], [8.447, 5.785, 8.429], [2.76, 0.124, 5.556], [0.438, 2.083, 5.786], [8.584, 7.034, 9.423], [2.792, 8.955, 5.142], [10.06, 6.02, 11.862], [9.978, 7.824, 9.482], [0.794, 6.829, 12.509], [7.297, 8.048, 9.362], [0.688, 10.173, 9.926], [0.823, 3.657, 5.401], [6.546, 7.406, 10.695], [5.892, 1.125, 9.731], [0.455, 7.093, 14.09], [8.876, 3.833, 11.832], [1.57, 1.952, 12.352], [3.788, 9.513, 7.943], [1.086, 4.467, 7.852], [6.609, 2.054, 5.291], [2.963, 7.455, 5.973], [5.162, 6.785, 10.136], [4.731, 3.863, 5.666], [6.13, 2.579, 12.0], [4.611, 5.35, 9.533], [4.02, 1.155, 5.137], [2.909, 4.769, 11.786], [0.931, 8.235, 11.694], [6.571, 8.184, 12.062], [8.201, 5.135, 6.972], [9.337, 1.757, 5.543], [6.716, 5.608, 6.403], [10.542, 1.813, 11.825], [8.079, 3.522, 7.0], [2.84, 0.066, 7.175], [6.01, 0.874, 8.165], [5.678, 4.3, 10.17], [5.057, 2.26, 5.823], [9.622, 5.495, 6.202], [9.472, 2.654, 10.966], [6.746, 1.452, 11.049], [3.342, 8.028, 7.45], [1.396, 0.926, 5.096], [5.08, 5.308, 6.391], [2.11, 0.519, 9.998], [8.529, 5.346, 12.283], [7.493, 1.018, 7.487], [2.451, 0.84, 11.568], [4.35, 4.504, 12.456], [1.676, 6.366, 5.99], [3.154, 5.051, 10.186], [9.413, 6.918, 14.541], [10.067, 3.234, 9.57], [4.261, 6.503, 5.592], [3.282, 9.992, 9.45], [6.855, 5.12, 12.483], [0.707, 5.04, 6.339], [10.422, 8.935, 10.639], [0.707, 1.94, 7.368], [1.99, 3.476, 12.036], [5.08, 1.998, 7.436], [8.644, 8.168, 13.825], [9.458, 4.251, 29.049], [6.037, 9.69, 26.947], [6.044, 1.659, 26.74], [4.207, 1.664, 30.154], [7.707, 1.665, 30.156], [5.972, 4.551, 26.954], [5.956, 5.614, 30.529], [10.802, 4.662, 22.749], [10.443, 5.359, 24.64], [0.729, 3.079, 24.229], [1.84, 8.359, 16.472], [4.387, 0.444, 26.428], [0.703, 8.388, 28.773], [9.46, 2.809, 30.578], [4.206, 8.387, 28.77], [2.554, 6.451, 19.523], [5.322, 1.712, 18.851], [4.211, 5.665, 28.571], [4.616, 9.898, 24.832], [4.035, 2.21, 25.545], [7.701, 8.386, 28.771], [9.451, 9.5, 29.056], [7.705, 5.667, 28.571], [9.452, 0.365, 30.528], [5.894, 7.095, 26.499], [0.765, 6.251, 26.39], [5.954, 9.503, 29.059], [7.711, 3.137, 28.762], [2.456, 2.806, 30.572], [2.617, 3.43, 24.928], [7.8, 7.33, 24.836], [7.148, 4.214, 22.54], [7.82, 2.21, 25.136], [0.707, 5.668, 28.569], [5.959, 4.253, 29.047], [5.956, 0.368, 30.535], [0.704, 6.91, 30.159], [2.338, 4.537, 26.659], [4.205, 6.911, 30.159], [4.328, 7.225, 24.462], [9.451, 8.055, 30.583], [10.853, 6.129, 21.346], [9.465, 8.491, 25.222], [4.32, 4.717, 24.876], [6.12, 8.644, 25.127], [0.705, 1.664, 30.153], [2.455, 5.611, 30.525], [4.209, 3.135, 28.761], [2.455, 0.365, 30.526], [0.703, 0.416, 28.57], [7.514, 4.673, 24.815], [7.837, 0.722, 26.478], [7.702, 6.911, 30.16], [5.943, 3.03, 23.402], [4.17, 5.995, 26.513], [2.455, 9.498, 29.054], [9.415, 3.457, 25.154], [7.686, 5.953, 26.401], [9.403, 7.121, 26.771], [9.057, 3.724, 22.928], [2.317, 10.043, 26.903], [9.762, 1.735, 26.543], [4.213, 0.416, 28.572], [2.455, 8.054, 30.582], [5.951, 3.203, 25.365], [1.677, 1.926, 26.238], [7.702, 0.417, 28.572], [0.707, 3.136, 28.759], [5.952, 8.058, 30.588], [2.459, 4.25, 29.047], [9.455, 5.613, 30.527], [5.958, 2.811, 30.574], [5.945, 1.46, 16.02], [7.777, 9.884, 25.024], [8.024, 8.426, 20.61], [3.283, 9.964, 18.143], [6.877, 3.228, 20.811], [1.713, 3.762, 15.524], [3.94, 9.867, 15.488], [7.988, 1.998, 18.375], [8.58, 4.285, 17.074], [2.482, 1.097, 20.501], [7.825, 9.539, 12.925], [0.459, -0.105, 24.905], [9.875, 2.646, 14.83], [8.395, 0.254, 16.226], [10.593, 5.943, 18.452], [9.574, 3.735, 19.768], [9.62, 9.807, 26.925], [0.846, 2.358, 15.531], [5.287, 5.499, 22.432], [6.742, -0.009, 16.043], [0.742, 7.768, 25.087], [1.474, 0.698, 16.262], [8.826, 10.764, 13.469], [6.449, 8.555, 22.861], [1.632, 1.658, 13.946], [11.097, 8.388, 19.609], [9.577, 2.385, 18.764], [0.761, 0.499, 26.469], [7.196, 0.395, 20.409], [2.656, 9.822, 16.596], [7.948, 6.365, 10.842], [2.593, 7.069, 26.759], [3.054, 2.312, 23.114], [7.918, 6.192, 22.144], [8.021, 5.874, 17.133], [1.212, 3.333, 21.447], [0.907, 6.739, 19.707], [9.332, 4.5, 26.877], [10.181, 1.103, 19.658], [6.527, 5.924, 16.384], [10.708, 2.578, 17.314], [9.332, 8.569, 22.998], [3.876, 6.177, 23.139], [6.708, 0.126, 11.963], [3.799, 3.58, 20.624], [2.769, 2.482, 21.392], [3.293, 7.241, 22.011], [6.081, 1.646, 20.343], [6.639, 9.644, 14.388], [4.889, 1.287, 21.504], [9.159, 6.99, 16.14], [2.408, 5.115, 23.333], [7.928, 7.942, 22.19], [6.2, 9.514, 17.3]]}, "run_times": ["melt and quench of 2 cells with the learned potential PET-MAD, 64 runs (198 atoms): 2,517 to 8,341 s each on 4 vCPUs (AMD EPYC, Intel Xeon).", "r²SCAN relaxation, 91 runs (198 atoms): 390 to 1,770 s each on 16 vCPUs (AMD EPYC, Intel Xeon).", "HSE06 single point (198 atoms): 1,706 s on 16 vCPUs (AMD EPYC).", "r²SCAN relaxation, 2 runs (198 atoms): 1,779 to 1,845 s each on 16 vCPUs (AMD EPYC, Intel Xeon)."]}